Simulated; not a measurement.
{"formula": "Pt2TiSi", "space_group": "Cmcm", "property": "Bader charges", "method": {"name": "r²SCAN, with Bader's analysis of the density", "program": "our DFT code", "known_error": "In our tests on over 100 crystals, our DFT code's and VASP's mean charges of an element differed by 0.01 e in the median, and by about 0.3 e at most, in perchlorates, where our DFT code's match a calculation with all the electrons."}, "notes": ["A Bader charge is not an oxidation state: in a salt it's usually smaller, and in an alloy it also counts how the atoms share the space.", "Our own script averages the atoms' charges, and gives any maximum of the density on a bond between two like atoms of a non-metal or metalloid to those atoms.", "Electrons between the atoms, as in an electride, count as an atom's unless the density has a maximum there.", "The values leave out spin–orbit coupling."], "values": {"mean_charges_e": {"Pt": -1.28, "Ti": 1.59, "Si": 0.97}, "mean_basin_volumes_Å3": {"Pt": 20.2, "Ti": 10.0, "Si": 9.7}}, "structure": {"cell": {"a": 3.732, "b": 9.418, "c": 6.834}, "sites": [["Pt", "8f", 0, 0.1373, 0.0473], ["Ti", "4c", 0, 0.4455, 0.25], ["Si", "4c", 0, 0.7273, 0.25]], "relaxed_in": "r²SCAN", "starting_structure": "a calculated one from the Alexandria database"}, "ground_state": {"method": "r²SCAN", "program": "our DFT code", "energy_above_hull_meV_per_atom": 52, "magnetic_order": "none"}, "run_times": {"this_property": ["Our DFT code, r²SCAN single point with Bader charges (8 atoms, 800 k-points): 46 s on 4 vCPUs (AMD EPYC)."]}}